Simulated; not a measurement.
{"formula": "Pd2Cu3Ag2", "space_group": "C2/m", "property": "Bader charges", "method": {"name": "r²SCAN, with Bader's analysis of the density", "program": "our DFT code", "known_error": "In our tests on over 100 crystals, our DFT code's and VASP's mean charges of an element differed by 0.01 e in the median, and by about 0.3 e at most, in perchlorates, where our DFT code's match a calculation with all the electrons."}, "notes": ["A Bader charge is not an oxidation state: in a salt it's usually smaller, and in an alloy it also counts how the atoms share the space.", "Our own script averages the atoms' charges, and gives any maximum of the density on a bond between two like atoms of a non-metal or metalloid to those atoms.", "Electrons between the atoms, as in an electride, count as an atom's unless the density has a maximum there."], "values": {"mean_charges_e": {"Pd": -0.29, "Cu": 0.17, "Ag": 0.04}, "mean_basin_volumes_Å3": {"Pd": 16.3, "Cu": 11.8, "Ag": 15.5}}, "structure": {"cell": {"a": 8.63, "b": 3.899, "c": 5.915, "beta": 95.86}, "sites": [["Pd", "4i", 0.4348, 0, 0.2577], ["Cu", "2a", 0, 0, 0], ["Cu", "4i", 0.2747, 0, 0.8683], ["Ag", "4i", 0.1454, 0, 0.4206]], "relaxed_in": "r²SCAN", "starting_structure": "a calculated one from the Alexandria database"}, "ground_state": {"method": "r²SCAN", "program": "our DFT code", "energy_above_hull_meV_per_atom": 53, "magnetic_order": "none"}, "run_times": {"this_property": ["Our DFT code, r²SCAN single point with Bader charges (7 atoms, 972 k-points): 14 s on 16 vCPUs (AMD EPYC)."]}}